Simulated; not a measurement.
{"formula": "YZr3Zn8", "space_group": "P3m1", "property": "plasma frequency and Fermi velocity", "method": {"name": "r²SCAN", "program": "The DFT code and BoltzTraP2 26.3.1", "known_error": "In our tests on 28 metals, its plasma frequencies missed the measured ones by 13% in the median and were mostly too high, most of all in the magnets Fe and FeSn, at 1.7 and 2.6 times the measured."}, "notes": ["BoltzTraP2 interpolated the bands from 870 irreducible k-points. The sums over the Fermi surface are at 300 K, without spin–orbit coupling. The plasma frequency is Drude's, unscreened. All electrons are taken to have one mean free path λ, which isn't calculated. Correlations that make electrons heavier are left out.", "These are the figures of the magnetic order that is given, and can change much with that order.", "The remaining notes are on the crystal's structure and ground state.", "r²SCAN can give a metal moments that are too large, or that the real one lacks, and can choose the wrong order."], "structure": {"cell": {"a": 5.293, "c": 8.502}, "sites": [["Y", "1a", 0, 0, 0], ["Zr", "1a", 0, 0, 0.3781], ["Zr", "1b", "1/3", "2/3", 0.4965], ["Zr", "1b", "1/3", "2/3", 0.8567], ["Zn", "1c", "2/3", "1/3", 0.4321], ["Zn", "1c", "2/3", "1/3", 0.9314], ["Zn", "3d", 0.4956, 0.5044, 0.1867], ["Zn", "3d", 0.8361, 0.1639, 0.6805]], "relaxed_in": "r²SCAN", "starting_structure": "a calculated one from the Alexandria database"}, "values": {"plasma_frequency_eV": 3.12, "rms_fermi_velocity_1e5_m_per_s": 3.52, "resistivity_times_mean_free_path_1e-16_ohm_m2": 19.7, "lowest_plasma_frequency_eV": 2.83, "highest_plasma_frequency_eV": 3.25, "resistivity_times_mean_free_path_along_best_axis_1e-16_ohm_m2": 18.8, "resistivity_times_mean_free_path_along_worst_axis_1e-16_ohm_m2": 21.8, "spin_polarisation_of_current_percent": -36}, "ground_state": {"method": "r²SCAN", "program": "dft", "energy_above_hull_meV_per_atom": 57, "magnetic_order": "ferromagnetic"}, "notes_on_the_results": {"notes": ["The plasma frequency is 3.25 eV in the ab plane and 2.83 along c, with a root mean square of 3.12.", "The resistivity times λ is 18.8 × 10⁻¹⁶ Ω m² in the ab plane and 21.8 along c, with a harmonic mean of 19.7.", "The mean plasma frequency is 1.77 eV for the majority spin and 2.57 eV for the minority spin, which add in squares. In these sums the two spins have 0.28 and 0.24 states per eV and atom, with root-mean-square velocities of 2.72 and 4.26 × 10⁵ m/s. With one relaxation time, the current's spin polarisation is 36%, in favour of the minority spin."]}, "run_times": {"this_property": ["r²SCAN single point with band energies, 7 runs (12 atoms, 576 k-points, spin-polarised): from 36 s (bands at 54 k-points) to 92 s (bands at 870 k-points) on 16 vCPUs (AMD EPYC), summing to 7.8 min.", "BoltzTraP2, band interpolation and Boltzmann transport, 4 runs (12 atoms, 18 bands): from 6 s (127 irreducible k-points) to 11 s (316 irreducible k-points) on 4 vCPUs, summing to 35 s.", "Together these used 2.1 vCPU-hours."]}}